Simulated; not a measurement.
{"material": "amorphous Si₄₀Al₃₈B₂₂ oxynitride with 17% N", "family": "silicate glasses and oxynitrides", "design": {"base": "Si", "second": "B", "second_percent": 22, "third": "Al", "third_percent": 38, "fourth": null, "fourth_percent": 0, "nitrogen": 17}, "nominal_atomic_percent": {"Al": 14.8, "B": 8.57, "N": 10.38, "O": 50.66, "Si": 15.58}, "method": "One cell of this glass, which learned potentials quenched from the melt and DFT then relaxed. One cell's values scatter about the glass's. Springs kept the hot anions from pairing. So fast a quench leaves more disorder than a real glass has, and the composition may really crystallise or unmix. VASP then calculated the cells in r²SCAN+rVV10 at one k-point, without spin. A cell counts as relaxed if no force is over 0.15 eV/Å. A learned potential proposes how the ions follow a strain or a field, and directions in which it slides are pinned. That can leave one cell's modulus a fifth too high. The moduli are Voigt's averages, an upper bound. Neighbours are counted within 1.32 times the cation's usual distance to its three nearest anions, and their means are over the cations. The mean bond length averages each kind of bond's median. The formation energy is from the elements' crystals and molecules, whose runs had their own cutoff and k-meshes, with no correction. The electrons' responses are plain r²SCAN's. The spectrum is of independent electrons on a finer mesh, with the empty bands raised by HSE06's shift. Tauc's line is fitted where α is 30,000 to 200,000 per cm, and no gap is given where it ends well below the cells' lowest transitions. The index is at 633 nm, from ε∞ in a finite field, with that spectrum's dispersion.", "check_against_measurements": {"summary": "Against measurements on dense films and bulk glasses of oxides and oxynitrides, this method's mean error, and its root-mean-square error in a change, were: density 1% low and 5% (45 cases); Young's modulus 18% low and 21% (29 cases); index 1% high and 3% (34 cases); dielectric constant κ 3% low and 37% (76 cases); Tauc gap 13% low and 23% (31 cases, and 1 with no value). Over amorphous materials of all sorts, they were 1% high and 2% for 50 bond lengths, and 1% high and 13% for 53 coordination numbers. No formation energy or thermal conductivity was compared.", "properties": {"density": {"bar": "met", "least_change_taken_as_resolved": "12%"}, "Young's modulus": {"bar": "missed, with an error in a change of 21% (23% among films), against a bar of 11% and 64% for predicting no change", "least_change_taken_as_resolved": "26%"}, "refractive index": {"bar": "missed, with an error in a change of 4.1% among films, against a bar of 3.5% and 19% for predicting no change", "least_change_taken_as_resolved": "7%"}, "dielectric constant κ": {"bar": "missed, with an error in a change of 37% (45% among films), against a bar of 15% and 90% for predicting no change", "least_change_taken_as_resolved": "57%"}, "Tauc gap": {"bar": "missed, with an error in a change of 23%, against a bar of 9% and 39% for predicting no change", "least_change_taken_as_resolved": "26%"}, "mean bond length": {"bar": "missed, with an error in a change of 2.7% among films, against a bar of 2% and 22% for predicting no change", "least_change_taken_as_resolved": "4%"}, "mean coordination number": {"bar": "missed, with an error in a change of 13% (15% among films), against a bar of 10% and 69% for predicting no change", "least_change_taken_as_resolved": "17%"}}}, "caution": "Some of these results are doubtful; see the notes after them.", "atoms_in_the_cell": {"Al": 15, "B": 9, "N": 10, "O": 51, "Si": 15}, "density_g_per_cm3": 2.481, "youngs_modulus_gpa": 83.476, "mean_coordination": 3.846, "mean_bond_length_angstrom": 1.668, "formation_energy_ev_per_atom": -2.55, "bulk_modulus_gpa": 65.253, "shear_modulus_gpa": 32.436, "failures": [], "structure_from_the_learned_potential": {"cubic_cell_side_angstrom": 10.79, "positions_angstrom": {"Al": [[1.408, 1.588, 8.23], [1.788, 7.854, 5.582], [3.575, 3.011, 2.639], [4.001, 1.651, 7.102], [9.028, 5.499, 7.694], [3.775, 0.358, 4.182], [1.118, 6.493, 2.87], [6.724, 7.47, 8.704], [3.562, 7.75, 8.48], [4.769, 5.73, 10.076], [10.233, 10.652, 2.472], [3.334, 2.852, 10.436], [7.679, 2.762, 6.731], [6.193, 2.684, 0.862], [6.995, 6.821, 3.305]], "B": [[7.989, 7.115, 6.026], [5.926, 9.945, 3.944], [1.193, 6.452, 0.108], [5.394, 9.851, 8.008], [4.067, 7.209, 0.807], [1.483, 4.122, 1.214], [5.016, 5.435, 4.322], [1.529, 1.825, 2.845], [0.035, 8.713, 0.869]], "N": [[5.149, 6.716, 3.715], [1.335, 5.578, 1.257], [7.463, 4.03, 0.722], [7.808, 6.867, 7.314], [4.435, 2.844, 1.081], [8.284, 7.285, 4.731], [2.828, 1.408, 3.153], [4.459, 3.372, 6.967], [4.567, 9.475, 3.949], [1.482, 3.349, 2.528]], "O": [[6.368, 10.452, 8.642], [4.468, 10.624, 7.297], [8.891, 10.082, 6.609], [8.677, 0.438, 1.968], [0.634, 5.344, 4.082], [4.433, 4.048, 3.921], [5.517, 5.126, 5.519], [1.59, 6.127, 9.594], [8.281, 0.952, 4.492], [8.675, 0.514, 9.051], [4.108, 4.181, 9.505], [6.697, 2.901, 5.366], [4.543, 5.957, 1.011], [2.993, 1.828, 8.996], [10.664, 5.921, 7.518], [0.813, 7.745, 0.284], [7.303, 8.357, 10.064], [2.27, 4.679, 7.567], [2.679, 9.297, 8.464], [6.857, 2.163, 8.112], [6.489, 5.899, 9.671], [6.884, 9.585, 4.893], [2.191, 7.157, 7.198], [7.139, 2.532, 2.585], [4.506, 1.566, 5.305], [9.571, 3.753, 2.767], [0.259, 0.247, 8.126], [9.498, 9.578, 4.023], [8.962, 4.077, 6.575], [0.344, 1.216, 3.007], [4.005, 7.48, 10.206], [0.084, 3.037, 5.014], [6.645, 1.354, 10.648], [9.24, 1.737, 6.767], [8.692, 6.375, 0.283], [1.742, 3.407, 0.101], [4.385, 6.112, 8.168], [5.281, 8.47, 8.024], [2.475, 7.413, 3.931], [9.481, 8.823, 0.604], [10.44, 7.451, 2.873], [6.218, 0.187, 3.068], [7.356, 7.892, 1.98], [0.585, 9.69, 1.613], [0.476, 2.943, 7.704], [7.415, 5.155, 3.209], [8.654, 4.628, 9.113], [2.525, 9.429, 5.745], [2.356, 0.896, 6.846], [0.089, 7.889, 5.454], [3.704, 8.092, 1.763]], "Si": [[7.858, 5.171, 10.381], [3.838, 4.573, 7.909], [5.172, 3.41, 5.423], [8.021, 4.0, 2.326], [4.023, 7.94, 3.371], [9.526, 0.354, 7.709], [7.623, 1.027, 2.984], [7.126, 0.996, 9.198], [10.274, 3.049, 6.486], [8.378, 10.241, 5.079], [2.809, 10.135, 7.136], [0.189, 3.886, 3.609], [1.361, 5.941, 7.999], [9.827, 7.916, 4.261], [8.157, 7.904, 0.566]]}}, "structure_relaxed_by_dft": {"cubic_cell_side_angstrom": 10.794, "positions_angstrom": {"Al": [[1.437, 1.527, 8.238], [1.788, 7.808, 5.596], [3.528, 3.09, 2.605], [4.0, 1.648, 7.04], [9.061, 5.463, 7.695], [4.081, 0.501, 3.91], [1.099, 6.492, 2.883], [6.727, 7.438, 8.677], [3.589, 7.749, 8.463], [4.794, 5.72, 10.073], [10.192, 10.683, 2.492], [3.333, 2.851, 10.425], [7.705, 2.717, 6.687], [6.197, 2.718, 0.865], [6.991, 6.846, 3.314]], "B": [[8.007, 7.086, 6.015], [5.898, 9.893, 4.016], [1.146, 6.479, 0.107], [5.398, 9.861, 7.99], [4.072, 7.206, 0.802], [1.475, 4.155, 1.207], [5.009, 5.447, 4.321], [1.552, 1.814, 2.814], [10.764, 8.748, 0.849]], "N": [[5.146, 6.727, 3.718], [1.312, 5.609, 1.258], [7.496, 4.027, 0.73], [7.836, 6.831, 7.307], [4.437, 2.883, 1.072], [8.303, 7.283, 4.721], [2.866, 1.419, 3.06], [4.485, 3.366, 6.966], [4.558, 9.462, 3.922], [1.492, 3.381, 2.538]], "O": [[6.287, 10.484, 8.72], [4.522, 10.621, 7.186], [8.88, 10.047, 6.644], [8.563, 0.41, 2.112], [0.595, 5.349, 4.096], [4.41, 4.074, 3.911], [5.52, 5.127, 5.513], [1.545, 6.132, 9.603], [8.227, 0.949, 4.598], [8.657, 0.471, 9.065], [4.115, 4.182, 9.503], [6.72, 2.927, 5.33], [4.587, 5.966, 1.008], [3.009, 1.808, 9.0], [10.693, 5.88, 7.47], [0.72, 7.761, 0.256], [7.257, 8.329, 10.057], [2.291, 4.676, 7.578], [2.765, 9.322, 8.438], [6.898, 2.146, 8.088], [6.516, 5.867, 9.663], [6.917, 9.533, 4.869], [2.207, 7.145, 7.223], [7.108, 2.573, 2.619], [4.516, 1.656, 5.237], [9.567, 3.73, 2.799], [0.266, 0.205, 8.156], [9.531, 9.601, 4.056], [8.985, 4.031, 6.597], [0.35, 1.226, 2.985], [3.995, 7.456, 10.196], [0.102, 3.015, 5.029], [6.66, 1.392, 10.662], [9.277, 1.695, 6.786], [8.66, 6.401, 0.356], [1.747, 3.43, 0.101], [4.425, 6.111, 8.156], [5.309, 8.471, 7.992], [2.462, 7.369, 3.931], [9.412, 8.871, 0.607], [10.446, 7.476, 2.87], [6.054, 0.341, 3.292], [7.305, 7.948, 1.999], [0.52, 9.733, 1.588], [0.512, 2.899, 7.723], [7.417, 5.183, 3.203], [8.75, 4.672, 9.17], [2.53, 9.354, 5.733], [2.368, 0.87, 6.826], [0.09, 7.873, 5.469], [3.681, 8.083, 1.76]], "Si": [[7.89, 5.185, 10.408], [3.866, 4.569, 7.903], [5.173, 3.403, 5.406], [8.029, 4.019, 2.338], [4.001, 7.926, 3.375], [9.535, 0.314, 7.739], [7.54, 1.089, 3.11], [7.12, 0.999, 9.211], [10.309, 3.011, 6.509], [8.394, 10.217, 5.109], [2.859, 10.113, 7.068], [0.19, 3.875, 3.626], [1.367, 5.927, 8.013], [9.842, 7.922, 4.27], [8.103, 7.933, 0.579]]}}, "notes_on_the_results": {"known_limit": "Over the 6 cells of amorphous Si₄₀Al₃₈B₂₂ oxynitride with 17% N, 5 of the 51 B atoms have only two neighbours. The learned potential's fast quench often leaves such atoms, so boron's coordination here, and the properties that depend on it, needn't be a real glass's."}, "run_times": ["melt and quench on the learned potential PET-MAD-S 1.6 (with VASP's single points, to correct its pressure), 6 runs (95 to 100 atoms): 3,461 to 10,637 s each on 4 vCPUs (AMD EPYC, Intel Xeon).", "r²SCAN+rVV10 relaxation in VASP, 6 runs (95 to 100 atoms): 188 to 538 s each on 16 vCPUs (AMD EPYC, Intel Xeon).", "r²SCAN response to a field in VASP, 4 runs (98 to 100 atoms): 598 to 1,858 s each on 16 vCPUs (AMD EPYC, Intel Xeon).", "r²SCAN+rVV10 force constants in VASP, 4 runs (98 to 100 atoms): 339 to 688 s each on 16 vCPUs (AMD EPYC, Intel Xeon).", "r²SCAN+rVV10 elastic constants in VASP, 6 runs (95 to 100 atoms): 584 to 1,063 s each on 16 vCPUs (AMD EPYC, Intel Xeon).", "HSE06 levels in VASP, 4 runs (98 to 100 atoms): 77 to 143 s each on 16 vCPUs (AMD EPYC, Intel Xeon).", "r²SCAN optical spectrum in VASP, 4 runs (98 to 100 atoms): 323 to 842 s each on 16 vCPUs (AMD EPYC, Intel Xeon).", "r²SCAN response to a field in VASP (again, by damped steps, as the Born charges had missed their sum rule), 2 runs (100 atoms): 1,037 to 1,159 s each on 16 vCPUs (AMD EPYC, Intel Xeon)."]}